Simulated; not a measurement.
{"formula": "Pd2SnO6", "space_group": "C2/m", "property": "band gap under pressure", "method": {"name": "r²SCAN+rVV10, from cells of slightly less and more volume with the shape and atoms relaxed, at 0 K", "program": "dft", "known_error": "In our tests of r²SCAN on nine mostly stiff crystals without moments, the gap's dE/d ln V was on average 1.0 eV from the measured one and its dE/dP 7 meV per GPa, though a soft crystal's error per GPa can be many times that."}, "notes": ["Its molecules, chains or layers are only weakly bound to one another, so the modulus, and any slope per GPa, is rough.", "The slopes leave out spin–orbit coupling, which can change them.", "The remaining notes are on the crystal's structure and ground state.", "The gap of an oxide of Zn, Cd, In or tetravalent Sn in r²SCAN+rVV10 is often half the real one."], "caution": "Some of these results are doubtful; see the notes after them.", "values": {"gap_slope_with_pressure_meV_per_GPa": -2.7, "gap_slope_with_log_volume_eV": 0.15, "least_direct_gap_slope_with_log_volume_eV": 0.1, "hydrostatic_bulk_modulus_GPa": 53.7}, "structure": {"cell": {"a": 12.236, "b": 3.11, "c": 5.572, "beta": 93.13}, "sites": [["Pd", "4i", 0.3326, 0, 0.6604], ["Sn", "2a", 0, 0, 0], ["O", "4i", 0.1678, 0, 0.1101], ["O", "4i", 0.1716, 0, 0.5725], ["O", "4i", 0.4937, 0, 0.7544]], "relaxed_in": "r²SCAN+rVV10", "starting_structure": "a calculated one from the Alexandria database"}, "ground_state": {"method": "r²SCAN+rVV10", "program": "dft", "energy_above_hull_meV_per_atom": 102, "band_gap_eV": 1.52, "band_gap_with_spin_orbit_eV": 1.53, "magnetic_order": "none"}, "notes_on_the_results": {"notes": ["With 2% less and more volume (steps of 0.02 in ln V), and the shape and atoms relaxed, the pressure changes by +1.21 and −0.94 GPa, which is a bulk modulus of 53.7 GPa. Each 1% of volume changes a by 0.45%, b by 0.04% and c by 0.56%, and the angles too.", "The r²SCAN+rVV10 gap changes by −1 meV when squeezed and by +5 meV when stretched, so dE/d ln V is 0.15 eV and dE/dP is −2.7 meV per GPa. The two sides differ, so that slope is rough.", "The least direct gap changes by −1 meV when squeezed and by +2 meV when stretched, so its dE/d ln V is 0.10 eV and its dE/dP is −1.8 meV per GPa.", "A slope of under 1 eV in the volume is within the method's error, so even its sign is unsure."]}, "run_times": {"this_property": ["r²SCAN+rVV10 relaxation in a fixed cell, 9 runs (9 atoms, 360 k-points): from 8 s (1 step) to 13 s (5 steps) on 16 vCPUs (AMD EPYC), summing to 90 s.", "r²SCAN+rVV10 single point with band energies, 3 runs (9 atoms, 80 k-points, bands at 88 k-points): 13 s each on 4 vCPUs (AMD EPYC), summing to 39 s.", "Together these used 27 vCPU-minutes."]}}